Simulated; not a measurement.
{"formula": "LuBiO4", "space_group": "I4_1/a", "property": "electric field gradients and quadrupole couplings", "method": {"name": "r²SCAN", "program": "dft", "known_error": "In our tests on 74 crystals, 83 quadrupole couplings of various elements lay typically 10% from the measured ones, and within 25% four times in five, though small ones can be far off."}, "notes": ["The gradients are for atoms at rest. Vzz is the tensor's principal value of largest size. A coupling is the size of eQVzz/h, for the isotope's tabulated quadrupole moment Q (Stone, IAEA, INDC(NDS)-0833, 2021, and for Bi arXiv:2503.19488). The gradients are calculated with harder PAW data than usual, which can change the gradients at elements other than Bi by about a tenth.", "Spin–orbit coupling is left out, which can move the gradients at and beside Lu and Bi. In our tests it moved some heavy elements' by next to nothing, and Bi's in Bi₂Se₃ by over half.", "The remaining notes are on the crystal's structure and ground state.", "The gap in r²SCAN is typically 20 to 30% too narrow, by our tests."], "caution": "The crystal's structure or ground state is in some doubt; see the notes after the results.", "structure": {"origin_choice": 2, "cell": {"a": 5.263, "c": 11.012}, "sites": [["Lu", "4a", 0, 0.25, 0.125], ["Bi", "4b", 0, 0.25, 0.625], ["O", "16f", 0.2045, -0.01, 0.7208]], "relaxed_in": "r²SCAN", "starting_structure": "a guess, made by putting other elements into a known structure and scaling its cell"}, "values": {"sites": {"Lu": {"Vzz_1e21_V_per_m2": 2.2, "asymmetry": 0.0, "isotope": "175Lu", "quadrupole_coupling_size_MHz": 185, "highest_NQR_line_MHz": 39.7}, "Bi": {"Vzz_1e21_V_per_m2": 19.0, "asymmetry": 0.0, "Vzz_axis": "along c", "isotope": "209Bi", "quadrupole_coupling_size_MHz": 194, "highest_NQR_line_MHz": 32.3}, "O": {"Vzz_1e21_V_per_m2": 12.8, "asymmetry": 0.07, "isotope": "17O", "quadrupole_coupling_size_MHz": 7.93, "highest_NQR_line_MHz": 2.38}}}, "ground_state": {"method": "r²SCAN", "program": "dft", "energy_above_hull_meV_per_atom": 7, "magnetic_order": "none"}, "notes_on_the_results": {"notes": ["By Löwdin's projections, Bi's p orbital along the axis of Vzz holds 0.54 electrons, and the two across it 0.56 each on average. These counts move charge from anions to cations, so they compare only between sites with like neighbours, and to about 0.03 electron. In our tests an imbalance of under 0.2 electron followed the gradient poorly.", "The remaining notes are on the crystal's structure and ground state.", "The crystal's relaxation moved far from the starting structure.", "The crystal lies 7 meV per atom above another structure of this formula, one built by analogy with a form of LuNbO₄, in space group P2/c."]}, "run_times": {"this_property": ["r²SCAN single point with electric field gradients (12 atoms, 245 k-points, 800 eV cutoff): 27 s on 4 vCPUs (AMD EPYC).", "r²SCAN single point (12 atoms, 245 k-points): 14 s on 4 vCPUs (AMD EPYC).", "Together these used 2.7 vCPU-minutes."]}}